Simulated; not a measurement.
{"formula": "Cu2MgIn2S5", "space_group": "Cm", "property": "large polarons", "method": {"name": "r²SCAN, by Fröhlich's model and Feynman's solution of it, from the band masses, the Born charges and the vibrations at Γ", "program": "dft", "known_error": "In our tests on six simple semiconductors and halides, the electrons' coupling lay within 20% of the value that follows from measurements in five (listed by Devreese, arXiv:cond-mat/0004497) and was half of it in CuCl (whose measured phonon we took from memory), and holes, edges of d or f bands and compounds of Pb, Bi or Po weren't tested."}, "notes": ["Spin–orbit coupling is left out. Where the edge is made of the p, d or f levels of In, it can change a mass severalfold, and the other values change with the mass.", "Masses are in electron masses, at the polar phonons' energy from each band edge, and α is the Fröhlich coupling. The model leaves out short-range forces, which can trap a carrier whatever its α.", "Here k is in the reciprocal vectors of the cell that is given.", "The remaining notes are on the crystal's structure and ground state.", "r²SCAN puts Cu's and Ag's filled d levels too high, so such a compound's gap is typically 0.6 to 1.1 eV too narrow, and can close."], "caution": "Some of these results are doubtful; see the notes after them.", "values": {"electron_frohlich_coupling": 0.285, "electron_polaron_binding_meV": 10, "electron_polaron_mass_m_e": 0.15, "hole_frohlich_coupling": 0.834, "hole_polaron_binding_meV": 31, "hole_polaron_mass_m_e": 1.0, "mean_longitudinal_polar_phonon_meV": 36}, "structure": {"cell": {"a": 20.493, "b": 3.955, "c": 5.513, "beta": 105.53}, "sites": [["Cu", "2a", 0, 0, 0], ["Cu", "2a", 0.1956, 0, 0.1993], ["Mg", "2a", 0.4039, 0, 0.4137], ["In", "2a", 0.596, 0, 0.6058], ["In", "2a", 0.7974, 0, 0.8161], ["S", "2a", 0.0983, 0, 0.3319], ["S", "2a", 0.2946, 0, 0.5332], ["S", "2a", 0.4984, 0, 0.7833], ["S", "2a", 0.6975, 0, 0.9841], ["S", "2a", 0.904, 0, 0.1547]], "relaxed_in": "r²SCAN", "starting_structure": "a calculated one, made by putting other elements into a structure from the Materials Project or the Crystallography Open Database and relaxing it with the learned potential PET-OMat"}, "ground_state": {"method": "r²SCAN", "program": "dft", "energy_above_hull_meV_per_atom": 23, "magnetic_order": "none"}, "notes_on_the_results": {"notes": ["ε∞ is 7.35 and ε₀ is 10.2, and 1/ε∞ − 1/ε₀, as a mean over directions, is 0.0381. The longitudinal polar modes that screen most lie between 29 and 48 meV.", "Electrons, at Γ: the conductivity mass is 0.14, and α uses ⟨√m⟩² = 0.14. Summed over the polar modes, α is 0.29, and with a mean phonon of 36 meV the length √(ħ/2mω) is 27.3 Å. The polaron is bound by 10.3 meV, and its mass is 0.15.", "Holes, at the zone-boundary point k = (1, 0, 0): the conductivity mass is 0.81, and α uses ⟨√m⟩² = 1.3. Summed over the polar modes, α is 0.83, and with a mean phonon of 37 meV the length √(ħ/2mω) is 9.0 Å. The polaron is bound by 30.9 meV, and its mass is 1.0. With the band's anisotropy, the coupling is taken to add to the polaron's mass as α = 1.37 would in a round band. By direction and band, the masses run from about 0.31 to 9.1 or more, so one mass stands for them only roughly.", "With so narrow a calculated gap, ε∞ and a light band's mass can be far off, and the polarons' values with them."]}, "run_times": {"this_property": ["r²SCAN DFPT Γ-point phonons, permittivity and Born charges with their ground state (10 atoms, 192 k-points, further k-points of its own for the field's response): 2.2 min on 16 vCPUs (AMD EPYC).", "r²SCAN single point with band energies, 2 runs (10 atoms, 120 k-points, bands at 105 k-points): 11 s each on 16 vCPUs (AMD EPYC).", "Together these used 42 vCPU-minutes."]}}